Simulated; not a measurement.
{"formula": "HfZrO4", "space_group": "P-1", "property": "a dopant's or impurity's charge states, levels and formation energy", "of": {"defect": "B on Hf's site"}, "series": ["Guests on Hf's site in HfZrO4 (P-1)", "B on Hf's site in different crystals"], "results": {"r²SCAN": {"method": {"name": "r²SCAN supercell at one k-point, searched from several starting structures in PBEsol, corrected for its size, and set against HSE06's band edges, with the energies of the states that are stable or nearly so from a larger supercell of 144 atoms", "program": "VASP 6.6.1 for the supercells and the alignment of the band edges, and our DFT code for the host's permittivities, gap in HSE06 and competing phases, with our own scripts for the search, the relaxations and the size correction", "known_error": "As it's run here, 23 levels of single acceptors were 0.20 eV from measured ones on average, or 48% of their mean depth, and mostly too deep. It gave no value for 1 more, which may be the harder ones. The tests of the method as it's run here weren't blind: the calculation, and our rules for which values count, were refined after results on those cases had been seen, though nothing was fitted to them. With earlier builds and no larger supercell, a blind test missed our pass mark on 15 acceptors, whose depths were 0.20 eV from measured ones on average (75% of the mean depth), and mostly too large. Localised holes have come out as much as 0.8 eV too deep, which for Zn in Ga₂O₃ was 108% of the measured depth. Formation energies were checked only for 8 interstitial 3d metals in Si, and were 0.43 eV (16%) from measured ones on average, and mostly too low.", "formation_energies": "They are VASP's, all lowered by 0.23 eV, which is our DFT code's difference from it on single points at a charge of −1, each with its own elements. That is because VASP's PAW files here are lighter."}, "values": {"host_band_gap_in_HSE06_eV": 5.38, "stable_charges": [3, 0, -1], "transition_levels": [{"charges": "+3/0", "above_valence_band_eV": null, "below_conduction_band_eV": null}, {"charges": "0/-1", "rests_on": "the carrier's orbital in the distorted cell without it, which avoids self-interaction", "above_valence_band_eV": 1.11, "below_conduction_band_eV": 4.27, "kind": "hole localised at the defect"}], "formation_energy_with_fermi_level_at_valence_band_top_eV": {"+3": 5.25, "+2": 6.15, "0": 7.28, "-1": 8.4}, "formation_energy_with_fermi_level_in_mid_gap_eV": 5.71, "growth_for_these_energies": {"chemical_potentials_from_elements_at_0_K_eV": {"B": 0.0, "Hf": 0.0}}, "unpaired_electrons": {"+3": 0, "0": 1, "-1": 0}, "capture_of_a_carrier": {"charge_before": 0, "captures": "electron", "zero_phonon_line_eV": 4.27, "relaxation_energy_eV": 1.27, "mean_phonon_energy_meV": 61, "huang_rhys_factor": 20.8, "classical_barrier_to_nonradiative_capture_eV": 1.77, "emission_peak_if_radiative_eV": 3.0, "emission_width_at_300_K_eV": 0.72}, "further_charges_may_be_stable": true}, "bader_charges": {"method": "Bader's partition of r²SCAN's density in our DFT code, on VASP's structures and spins, in units of e. They are usually much smaller than formal charges.", "by_the_cell's_charge": {"+3": {"guest": 2.42, "atom_that_it_replaces": 2.73, "nearest_neighbours": [{"element": "O", "count": 3, "mean_charge": -1.51, "in_the_perfect_crystal": -1.36}]}, "−1": {"guest": 2.42, "atom_that_it_replaces": 2.73, "nearest_neighbours": [{"element": "O", "count": 3, "mean_charge": -1.52, "in_the_perfect_crystal": -1.33}]}}}, "second_code": {"method": "Our DFT code repeated the stable states in r²SCAN as single points on VASP's structures and spins, with its own PAW files and its own energies of the elements. It then searched each for a lower electronic state, with the spin free and the atoms held. The structures, the band edges, any change in a larger supercell and any hydrogen-like estimate are taken from the first calculation, so those aren't checked. For a localised carrier only the closed shell at its structure was repeated, since its energy is taken from that.", "levels_above_valence_band": {"(0/−1)": {"VASP_eV": 1.11, "dft_eV": 1.1, "difference_as_percent_of_the_gap": -0.2}}, "formation_energy_from_the_elements_in_mid_gap": {"VASP_eV": 5.93, "dft_eV": 5.71, "difference_as_percent": -3.8}, "search_by_charge": {"+3": "It found no state more than 0.05 eV lower.", "−1": "It found no state more than 0.05 eV lower."}}}, "HSE06": {"method": {"name": "HSE06 supercell at one k-point, with the atoms relaxed from where r²SCAN left them after a search in PBEsol, and also from where the other hybrid did, and corrected for its size, with r²SCAN's changes of energy in a larger supercell of 144 atoms", "program": "Our DFT code, after the semilocal runs in VASP 6.6.1, with our own scripts for the search, the relaxations and the size correction", "known_error": "As it's run here, 22 levels of single acceptors were 0.12 eV from measured ones on average, or 29% of their mean depth. It gave no value for 2 more, which may be the harder ones. The tests of the method as it's run here weren't blind: the calculation, and our rules for which values count, were refined after results on those cases had been seen, though nothing was fitted to them. It usually binds a localised hole less deeply than the study in r²SCAN does."}, "values": {"host_band_gap_eV": 5.45, "stable_charges": [3, -1], "further_charges_may_be_stable": true, "transition_levels": [{"charges": "+3/-1", "above_valence_band_eV": 0.98, "below_conduction_band_eV": 4.47}]}}, "DD-RSH-CAM": {"method": {"name": "DD-RSH-CAM supercell at one k-point, with the atoms relaxed from where r²SCAN left them after a search in PBEsol, and also from where the other hybrid did, and corrected for its size, with r²SCAN's changes of energy in a larger supercell of 144 atoms", "program": "Our DFT code, after the semilocal runs in VASP 6.6.1, with our own scripts for the search, the relaxations and the size correction", "known_error": "As it's run here, 20 levels of single acceptors were 0.53 eV from measured ones on average, or 122% of their mean depth, and mostly too deep. We count that as a miss. It gave no value for 4 more, which may be the harder ones. The tests of the method as it's run here weren't blind: the calculation, and our rules for which values count, were refined after results on those cases had been seen, though nothing was fitted to them. Localised holes have come out over 1 eV too deep, which for Li in MgO is over 150% of the measured depth."}, "values": {"host_band_gap_eV": 6.53, "stable_charges": [3, 0, -1], "transition_levels": [{"charges": "+3/0", "above_valence_band_eV": 1.66, "below_conduction_band_eV": 4.87}, {"charges": "0/-1", "above_valence_band_eV": 1.77, "below_conduction_band_eV": 4.76}], "capture_of_a_carrier": {"charge_before": 0, "captures": "electron", "zero_phonon_line_eV": 4.76, "relaxation_energy_eV": 1.53, "mean_phonon_energy_meV": 60, "huang_rhys_factor": 25.4, "classical_barrier_to_nonradiative_capture_eV": 1.71, "emission_peak_if_radiative_eV": 3.23, "emission_width_at_300_K_eV": 0.79}, "further_charges_may_be_stable": true}}}, "formation_energy_from_the_elements_in_mid_gap": {"about": "The guest comes from its element at 0 K, and any atom that it replaces returns to its own, so no compound limits their chemical potentials. The Fermi level is in the middle of HSE06's gap, and each method has its own lowest charge there. The elements have r²SCAN's structures and magnetic orders in each method, but for weak moments and moves worth under 0.05 eV, and any change that r²SCAN found in a larger supercell is added in each. Unless it's noted otherwise, the r²SCAN and rev-vdW-DF2 values are VASP's, shifted by our DFT code's difference from it on single points in r²SCAN. The HSE06 value comes from the same code and supercells as its levels, with no dispersion forces. The rev-vdW-DF2 value comes from single points in VASP on r²SCAN's structures and spins, at each charge within 0.5 eV of the lowest in r²SCAN. HSE06's and rev-vdW-DF2's formation energies haven't been checked against measurements. HSE06's value rests on elemental Hf, and a hybrid is poorly suited to a metal with partly filled d bands. The shift of VASP's values is 0.23 eV downwards.", "r²SCAN": {"program": "VASP, shifted towards our DFT code", "charge": -1, "energy_eV": 5.71}, "HSE06": {"program": "our DFT code", "charge": -1, "energy_eV": 5.47, "by_charge_with_fermi_level_at_valence_band_top_eV": {"+3": 4.3, "−1": 8.2}}, "rev-vdW-DF2": {"program": "VASP, shifted towards our DFT code", "charge": -1, "energy_eV": 5.36}, "agreement": {"on_the_sign": "they agree", "spread_eV": 0.35, "spread_as_percent_of_the_mean_size": 6}}, "explaining_quantities": {"about": "These are for the first supercell, and the charges that came out stable, except those whose energy is only an estimate. Each functional relaxes from the last one's structure, and stops once it's predicted to gain under 8 meV more (16 in r²SCAN, after its first step), so distances may be a few hundredths of an Å off its own minimum, or still the last one's. One k-point can split bonds that should be equal, by as much as 6% for a soft centre in a narrow gap, and so a splitting of that size doesn't show a real distortion. A guest's move off its site may be false too. Orbitals are Kohn–Sham ones at the supercell's one k-point, which misses the band edges, and count from that functional's own valence-band top with no correction for the cell's charge, so they aren't transition levels. The nearest atoms needn't all be bonded.", "host_band_edges_on_r²SCAN's_structure_with_the_mean_potentials_aligned": {"r²SCAN": {"valence_band_top_eV": 0.0, "conduction_band_bottom_eV": 4.29}, "HSE06": {"valence_band_top_eV": -0.7, "conduction_band_bottom_eV": 4.68}}, "host_static_permittivity_in_r²SCAN_principal_values": [15.5, 19.6, 21.4], "r²SCAN": {"moments_and_shares": "within VASP's atomic spheres", "nearest_atoms_of_the_replaced_atom_Å": {"O": [2.04, 2.05, 2.13, 2.14, 2.15, 2.23, 2.25]}, "by_charge": {"+3": {"nearest_atoms_Å": {"O": [1.4, 1.42, 1.46, 1.93, 2.72, 2.8], "Zr": [2.77]}, "guest_off_its_site_Å": 1.25, "largest_move_of_a_host_atom_Å": 1.92, "the_cell's_moment_μB": 0, "highest_filled_orbital": {"eV": -0.05, "percent_on_the_guest": 0}, "lowest_empty_orbital": {"eV": 3.57, "percent_on_the_guest": 0}}, "0": {"nearest_atoms_Å": {"O": [1.37, 1.38, 1.41, 2.61, 3.12], "Hf": [2.55], "Zr": [2.96]}, "guest_off_its_site_Å": 1.29, "largest_move_of_a_host_atom_Å": 0.31, "percent_of_the_trapped_carrier_on_the_guest": 0}, "-1": {"no_atom_moved_in_this_functional": true, "nearest_atoms_Å": {"O": [1.37, 1.38, 1.41, 2.6, 3.15], "Hf": [2.54], "Zr": [2.96]}, "guest_off_its_site_Å": 1.29, "largest_move_of_a_host_atom_Å": 0.31, "the_cell's_moment_μB": 0, "highest_filled_orbital": {"eV": -0.02, "percent_on_the_guest": 0}, "lowest_empty_orbital": {"eV": 4.48, "percent_on_the_guest": 1}}}}, "HSE06": {"moments_and_shares": "Hirshfeld's and Voronoi's, in our DFT code", "nearest_atoms_of_the_replaced_atom_Å": {"O": [2.05, 2.06, 2.14, 2.14, 2.16, 2.24, 2.25]}, "by_charge": {"+3": {"nearest_atoms_Å": {"O": [1.41, 1.45, 1.94, 2.71, 2.81], "Zr": [2.76]}, "guest_off_its_site_Å": 1.26, "largest_move_of_a_host_atom_Å": 1.97, "the_cell's_moment_μB": 0, "highest_filled_orbital": {"eV": -0.04, "percent_on_the_guest": 0}, "lowest_empty_orbital": {"eV": 5.29, "percent_on_the_guest": 0}}, "-1": {"nearest_atoms_Å": {"O": [1.37, 1.38, 1.4, 2.61, 3.14], "Hf": [2.55], "Zr": [2.96]}, "guest_off_its_site_Å": 1.28, "largest_move_of_a_host_atom_Å": 0.32, "the_cell's_moment_μB": 0, "highest_filled_orbital": {"eV": -0.03, "percent_on_the_guest": 0}, "lowest_empty_orbital": {"eV": 5.67, "percent_on_the_guest": 1}}}}, "DD-RSH-CAM": {"moments_and_shares": "Hirshfeld's and Voronoi's, in our DFT code", "nearest_atoms_of_the_replaced_atom_Å": {"O": [2.05, 2.06, 2.13, 2.14, 2.15, 2.26, 2.26]}, "by_charge": {"+3": {"nearest_atoms_Å": {"O": [1.38, 1.4, 1.44, 1.93, 2.71, 2.8], "Zr": [2.75]}, "guest_off_its_site_Å": 1.29, "largest_move_of_a_host_atom_Å": 2.02, "the_cell's_moment_μB": 0, "highest_filled_orbital": {"eV": -0.05, "percent_on_the_guest": 0}, "lowest_empty_orbital": {"eV": 6.45, "percent_on_the_guest": 0}}, "0": {"nearest_atoms_Å": {"O": [1.35, 1.38, 1.38, 2.62, 3.14], "Hf": [2.53], "Zr": [2.93]}, "guest_off_its_site_Å": 1.32, "largest_move_of_a_host_atom_Å": 0.33, "the_cell's_moment_μB": 1, "moment_on_the_guest_μB": 0.0, "highest_filled_orbital": {"eV": -0.05, "percent_on_the_guest": 0}, "lowest_empty_orbital": {"eV": 3.75, "percent_on_the_guest": 0}}, "-1": {"nearest_atoms_Å": {"O": [1.35, 1.37, 1.38, 2.61, 3.15], "Hf": [2.53], "Zr": [2.94]}, "guest_off_its_site_Å": 1.3, "largest_move_of_a_host_atom_Å": 0.33, "the_cell's_moment_μB": 0, "highest_filled_orbital": {"eV": -0.04, "percent_on_the_guest": 0}, "lowest_empty_orbital": {"eV": 6.74, "percent_on_the_guest": 1}}}}}, "structure": {"host": {"relaxed_in": "r²SCAN", "relaxed_by": "our DFT code", "cell": {"a": 5.133, "b": 5.204, "c": 5.312, "alpha": 89.89, "beta": 80.57, "gamma": 89.85}, "sites": [["Hf", "2i", 0.2229, 0.4587, 0.2084], ["Zr", "2i", 0.2246, 0.0427, 0.7095], ["O", "2i", 0.0505, 0.7554, 0.9784], ["O", "2i", 0.052, 0.7403, 0.4782], ["O", "2i", 0.4289, 0.167, 0.3435], ["O", "2i", 0.4318, 0.3345, 0.8447]], "starting_structure": "an ordered model of a disordered alloy, made by putting other elements into a structure from the Materials Project or the Crystallography Open Database and relaxing it with the learned potential PET-OMat"}, "defect_in_r²SCAN": {"supercell_vectors_Å": [[-6.006, 5.199, -5.218], [-6.042, -5.209, -5.214], [-3.35, 0.023, 10.493]], "the_16_nearest_atoms_from_the_guest_by_charge_Å": {"+3": [["O", 1.38, 0.03, -0.26], ["O", -0.54, 0.27, 1.28], ["O", -0.97, 0.36, -1.03], ["O", -0.12, -1.9, -0.36], ["O", 0.74, -2.15, -1.51], ["Zr", -2.3, 1.43, 0.56], ["O", -1.44, -2.25, -0.86], ["O", 1.18, 2.57, 0.89], ["O", 1.19, 0.61, -2.85], ["Zr", -0.42, 1.89, -2.51], ["Zr", 2.83, 1.42, 0.56], ["Hf", 2.4, -0.78, -2.07], ["O", 2.13, 0.7, 2.42], ["O", -1.18, -2.42, 1.93], ["Zr", 0.43, 1.83, 2.76], ["O", -1.59, 2.9, -0.85]], "0": [["O", 0.03, -0.98, 0.95], ["O", 0.6, 1.24, 0.1], ["O", -0.29, -0.32, -1.34], ["Hf", 1.38, 0.88, -1.95], ["O", 2.42, -0.72, -0.68], ["Zr", 1.78, -2.24, 0.74], ["O", -2.91, -0.76, -0.82], ["O", -2.39, -0.73, 2.12], ["Zr", -1.67, -1.73, -2.26], ["O", -2.41, 2.1, -0.97], ["O", -2.02, 1.98, 1.85], ["O", 0.13, 2.32, -2.56], ["Zr", -0.75, -1.71, 2.94], ["O", 2.83, -0.6, 1.95], ["O", 2.82, 1.95, -0.91], ["Zr", 1.71, 3.02, 0.74]], "-1": [["O", 0.02, -0.98, 0.96], ["O", 0.62, 1.23, 0.09], ["O", -0.31, -0.33, -1.34], ["Hf", 1.38, 0.85, -1.96], ["O", 2.41, -0.73, -0.67], ["Zr", 1.76, -2.26, 0.73], ["O", -2.93, -0.79, -0.84], ["O", -2.43, -0.74, 2.11], ["Zr", -1.69, -1.75, -2.27], ["O", -2.43, 2.06, -0.98], ["O", -1.91, 1.98, 1.88], ["O", 0.11, 2.29, -2.56], ["Zr", -0.78, -1.71, 2.93], ["O", 2.82, -0.62, 1.95], ["Zr", 1.71, 3.01, 0.75], ["O", 2.82, 1.94, -0.91]]}}}, "notes": {"on all the methods": ["Charges from +3 to −1 were calculated, in a supercell of 72 atoms whose images lie 9.5 Å apart. There, at one mean-value k-point, away from Γ, VASP relaxed 119 defect structures with PBEsol, and then, with r²SCAN, the best at each charge that the defect held. A relaxation stops, often at its first step in the second functional, once it is predicted to gain under 4 meV more in the first or 8 meV in the second (16 after its first step), and that gain is counted. One that runs out of steps may have up to 50 meV left. The size correction (after Kumagai and Oba) uses a static permittivity of 16 to 21 by axis. Of the structures in PBEsol, 48 began from random distortions, at charges of +3, +2, +1 and −1, and 20 of these came to no usable end. Where PBEsol left other forms near the best there, the lowest few were relaxed in r²SCAN too. Last, nine in PBEsol began from the best structure of a nearby charge. That stage, with its finds carried to nearby charges, lowered the first supercell's own state by 0.12 eV at +1 and 0.61 eV at 0.", "This B has no valence electron left to give once the defect's charge is −1, so at +3 the further holes are on the host's atoms.", "Only the nearest neighbours are listed, so longer bonds may be left out.", "Every value leaves out spin–orbit coupling, which in r²SCAN hardly changes the host's gap.", "The host was relaxed with its symmetry kept. On a coarser k-mesh that both codes took, VASP's gap with the supercell's PAW files differs from our DFT code's in HSE06 by −0.027 eV (−0.5%), and in DD-RSH-CAM by −0.047 eV (−0.7%). The conduction-band bottom is set by our DFT code's gap, so depths below it from VASP's cells would change by as much against VASP's own.", "DD-RSH-CAM's share of exact exchange comes from the electronic permittivity in r²SCAN, and wasn't made self-consistent. Fitted to the screening in the random-phase approximation on r²SCAN's bands, its inverse range is 1.49 Å⁻¹.", "The search can still miss a lower structure. In 91 settled defects of a random sample, twelve further random starting structures at each charge that they held lowered the least energy at some Fermi level by over 0.1 eV in 11, in r²SCAN's first supercell. The median of those falls was 0.4 eV (17% of the gap), and the largest 1.9 eV. Counting unstable charges too, 27 of 424 states fell by over 0.1 eV. This record's values include no such further random structures.", "At a charge of +1, the stage with random starts replaced the search's earlier state, for a gain of under 0.5 eV. That earlier state didn't go on to any larger supercell or hybrid, where it could be the lower. ", "To scale any error here, 0.1 eV is 1.9% of this crystal's gap in HSE06. The tests and other runs of ours that the methods' notes cite mostly used earlier builds of the programs."], "on r²SCAN": ["Aligned by the mean electrostatic potential, HSE06's valence-band top lies 0.70 eV below r²SCAN's, and its conduction-band bottom 0.39 eV above r²SCAN's, whose gap is 4.29 eV with the supercell's settings. Unless it is said below, a deep level stays put while those edges move, so its depth changes by that edge's shift.", "With r²SCAN, VASP also relaxed the states that are stable or nearly so in a larger supercell, of 144 atoms whose images lie 12.4 Å apart, and corrected them likewise. That changed their energies by +0.10 eV at +3, +0.10 eV at +2, +0.16 eV at +1, +0.03 eV at 0 with the hole trapped and +0.07 eV at −1. The results include those changes, while the structures and the relaxation that follows a capture are the first cell's. Any other charge takes the change of the nearest one that was repeated without a trapped carrier. Counting from the valence-band top, the first cell alone gave (+3/0) at 0.70 eV; (0/−1) at 1.07 eV.", "The level (+3/0) isn't settled, since if the localised hole comes out too deep, it comes out too near the valence band. The crossing (+3/−1) doesn't depend on that, and lies 0.79 eV above the valence-band top. At the level (0/−1) the hole is localised on a pair of O that were 2.46 Å apart. Its energy is taken from the orbital that it empties, in the distorted cell with that orbital filled, since r²SCAN would spread it out, and moves with the valence-band top from r²SCAN to HSE06.", "At a charge of −1, it has 3 O at 1.37 to 1.41 Å, where Hf had 7 O at 2.04 to 2.25 Å (of which 4 O are now 3.15 to 3.33 Å away), and lies 1.3 Å off the site. At a charge of +3, it has 4 O at 1.40 to 1.93 Å, where Hf had 7 O at 2.04 to 2.25 Å (of which 3 O are now 2.72 to 3.31 Å away), and lies 1.2 Å off the site, and one O atom has moved 1.9 Å towards the defect's site, and two O have formed a bond of 1.45 Å. At a charge of 0 the defect has the localised hole. It is shared by two O, which close from 2.46 to 2.22 Å and hold 56% and 26% of its orbital.", "At a charge of +1 it or the atoms near it can rearrange, but the best such structure that was found misses being stable by 0.40 eV where it comes nearest: it has 3 O at 1.42 Å, where Hf had 7 O at 2.04 to 2.25 Å (of which 4 O are now 2.92 to 3.57 Å away), and lies 1.0 Å off the site, and one O atom has moved 0.9 Å away from the defect's site, and two O have formed a bond of 1.48 Å.", "At a charge of 0 the defect can capture an electron from the conduction-band bottom, which frees 4.27 eV. The atoms then move, by 2.5 amu^½ Å in mass-weighted distance, and give 1.27 eV to phonons, so the emission peaks at 3.00 eV. Of that relaxation, 0.30 eV is the correction for the cell's size, mostly for the ions' polarisation beyond it. The motion and its forces are only those within the cell. By the forces that set off that motion, the phonons' mean energy is 61 meV, and so the Huang–Rhys factor is 21. That makes the band 0.66 eV wide at half its height in the cold, and 0.72 eV at 300 K. The two states' parabolas cross 1.8 eV up, which is the classical barrier to capture without light. Any error in HSE06's gap passes into these energies. Stiff modes rule the phonons' mean energy, so the Huang–Rhys factor is a lower bound. The electron is taken from its band's edge, though by this method it first traps itself in this crystal, by 0.17 eV, which would lower the zero-phonon line by as much. In our tests of an earlier version of this method in GaN, emission peaks were 0.15 to 0.9 eV too low, or 4 to 26% of its gap.", "By this method a hole also traps itself in the perfect crystal, by 0.35 eV, so no more than the rest of its depth binds it to the defect.", "These numbers aren't settled, and are only for information. Counted from the valence-band top, the runs put the level (+3/0) at 0.68 eV.", "HSE06 often makes so wide a gap too narrow, by a few tenths of an eV or, in the widest, by over 2 eV, so levels may lie further from one edge or both than is given, and one just inside the true gap may be missed. The edges' error also passes into the formation energies of charged states, and of those with a shallow or localised carrier.", "The search didn't go past a charge of +3, at which two O are bonded to each other. Such a state can often take a further hole, so a higher charge may be stable.", "At a charge of +3, some of the holes are in a bond between the host's own O atoms. In r²SCAN the lowest such bond that we found in the perfect crystal, calculated likewise, has its own level (+2/0) 0.42 eV above the valence-band top. The perfect crystal wasn't tried with several such bonds, which may attract each other, so a level at which a second one forms may still be the host's.", "The formation energies count from the elements at 0 K, and not from a real growth, since a compound that limits that is held out so that predictions can be checked on it. So they don't tell how readily the defect forms, and may be below zero.", "Between the charges +3 and −1 this B's Bader charge changes by only 0.01 e, so the carriers that make that difference probably lie mostly on the host's atoms."], "on HSE06": ["Our DFT code then relaxed the perfect cell and seven of the defect's structures in HSE06, on the same lattice. The perfect cell's atoms moved by up to 0.02 Å, which gained 0.10 eV, and the defect's structures were given the same moves beforehand. The valence-band top and the gap of 5.45 eV are HSE06's by our DFT code for the crystal's own cell, whose atoms were relaxed likewise, but on a k-mesh and with its symmetry kept. That widened the gap by 0.07 eV.", "At each structure's end our DFT code searched for a lower electronic state, with the net spin free. The atoms were held in that search, so it can miss a state that is lower only once they have moved. For the states that count it found none more than 0.03 eV lower.", "At a charge of +2 the defect was also relaxed from the structure and spin that it has in DD-RSH-CAM, which gave the state that counts, whose gain on relaxing is from there.", "With r²SCAN, VASP also relaxed the states that are stable or nearly so in a larger supercell, of 144 atoms whose images lie 12.4 Å apart, and corrected them likewise. That changed their energies by +0.10 eV at +3, +0.10 eV at +2, +0.16 eV at +1, +0.03 eV at 0 and +0.07 eV at −1. HSE06 wasn't run in that cell, and its energies at those charges are given the same changes. Any other charge takes the change of the nearest one that was repeated without a trapped carrier. Where its own hole is spread and not trapped, that state takes the change of the one without it.", "As the Fermi level rises through the gap, the defect's charge goes from +3 to −1. (+3/−1) lies 0.98 eV above the valence-band top and 4.47 eV below the conduction-band bottom. It takes more than one electron at once (negative U), and there the charge +2 lies 0.27 eV higher, +1 lies 0.33 eV higher and 0 lies 0.05 eV higher.", "Counting from the valence-band top, the study from r²SCAN's energies, in HSE06's gap of 5.38 eV on r²SCAN's structure, has (+3/0) unsettled at 0.68 eV; (0/−1) at 1.11 eV. That study's energy at a charge of 0 isn't plain r²SCAN's, whose self-interaction tends to spread a carrier. The trapped hole's energy is taken from its orbital, as calculated in the same structure without that carrier.", "At a charge of −1, it has 3 O at 1.37 to 1.40 Å, where Hf had 7 O at 2.05 to 2.25 Å (of which 4 O are now 3.14 to 3.34 Å away), and lies 1.3 Å off the site.", "At a charge of +1 it can rearrange, but the best such structure that was found misses being stable by 0.33 eV where it comes nearest: it has 3 O at 1.42 Å, where Hf had 7 O at 2.05 to 2.25 Å (of which 4 O are now 2.92 to 3.58 Å away), and lies 1.0 Å off the site, and one O atom has moved 0.9 Å away from the defect's site, and two O have formed a bond of 1.45 Å.", "The defect's own relaxation in HSE06 gained 0.09 eV at +3, 0.07 eV at +2, 0.03 eV at +1, 0.03 eV at 0 and 0.03 eV at −1. With self-interaction taken out, the study in r²SCAN traps a hole 1.11 eV from the valence-band top, at a charge of 0. Methods can differ by half an eV or more on such a carrier, even on one structure.", "The following capture's numbers are only for information, and aren't settled, since one of its two states isn't counted as stable. At a charge of 0 the defect can capture an electron from the conduction-band bottom, which frees 4.52 eV. The atoms then move, by 2.9 amu^½ Å in mass-weighted distance, and give 1.50 eV to phonons, so the emission peaks at 3.02 eV. Of that relaxation, 0.30 eV is the correction for the cell's size, mostly for the ions' polarisation beyond it. The motion and its forces are only those within the cell. By the forces that set off that motion, the phonons' mean energy is 62 meV, and so the Huang–Rhys factor is 24. That makes the band 0.72 eV wide at half its height in the cold, and 0.79 eV at 300 K. The two states' parabolas cross 1.5 eV up, which is the classical barrier to capture without light. Any error in HSE06's gap passes into these energies. This capture is at the level (0/−1), 0.93 eV above the valence-band top and 4.52 eV below the conduction-band bottom. That isn't among the levels above, since the state at a charge of 0 misses being stable by 0.05 eV where it comes nearest. In that state, with one unpaired electron and 91% of the atoms' spin on two O, it has 3 O at 1.37 to 1.40 Å, where Hf had 7 O at 2.05 to 2.25 Å (of which 4 O are now 3.13 to 3.40 Å away), and lies 1.3 Å off the site.", "HSE06 often makes so wide a gap too narrow, by a few tenths of an eV or, in the widest, by over 2 eV, so levels may lie further from one edge or both than is given, and one just inside the true gap may be missed.", "At a charge of +3, some of the holes are in a bond between the host's own O atoms. In HSE06 the lowest such bond that we found in the perfect crystal, calculated likewise, has its own level (+2/0) 0.58 eV above the valence-band top. To move two of the defect's holes into one far away would cost 1.12 eV at +3. The perfect crystal wasn't tried with several such bonds, which may attract each other, so a level at which a second one forms may still be the host's."], "on DD-RSH-CAM": ["Our DFT code then relaxed the perfect cell and seven of the defect's structures in DD-RSH-CAM, on the same lattice. The perfect cell's atoms moved by up to 0.06 Å, which gained 0.20 eV, and the defect's structures were given the same moves beforehand. The valence-band top and the gap of 6.53 eV are DD-RSH-CAM's by our DFT code for the crystal's own cell, whose atoms were relaxed likewise, but on a k-mesh and with its symmetry kept. That widened the gap by 0.14 eV. DD-RSH-CAM's share of exact exchange falls from 100% at short range to 21% at long range, which is the inverse of the crystal's electronic permittivity, and is half way between at 0.3 Å. Where a band edge is made of d levels whose shell isn't full, DD-RSH-CAM's gap can be far too wide: by 1 to 3 eV in the monoxides from MnO to NiO (Liu et al., 2020, J. Phys.: Condens. Matter 32, 015502). In our tests it is 0.7 eV too wide in TiO₂, whose shell is empty, and in LiCoO₂, whose cobalt has no moment, it is 6.5 eV where HSE06 gives 4.2.", "At each structure's end our DFT code searched for a lower electronic state, with the net spin free. The atoms were held in that search, so it can miss a state that is lower only once they have moved. For the states that count it found none more than 0.03 eV lower.", "At a charge of +2 the defect was also relaxed from the structure and spin that it has in HSE06, which gave no clearly lower state that it holds tightly.", "With r²SCAN, VASP also relaxed the states that are stable or nearly so in a larger supercell, of 144 atoms whose images lie 12.4 Å apart, and corrected them likewise. That changed their energies by +0.10 eV at +3, +0.10 eV at +2, +0.16 eV at +1, +0.03 eV at 0 and +0.07 eV at −1. DD-RSH-CAM wasn't run in that cell, and its energies at those charges are given the same changes. Any other charge takes the change of the nearest one that was repeated without a trapped carrier. Where its own hole is spread and not trapped, that state takes the change of the one without it.", "As the Fermi level rises through the gap, the defect's charge goes from +3 to 0, then −1. (+3/0) lies 1.66 eV above the valence-band top and 4.87 eV below the conduction-band bottom. It takes more than one electron at once (negative U), and there the charge +2 lies 0.28 eV higher and +1 lies 0.48 eV higher. (0/−1) lies 1.77 eV above the valence-band top and 4.76 eV below the conduction-band bottom.", "Counting from the valence-band top, the study from r²SCAN's energies, in HSE06's gap of 5.4 eV, has (+3/0) unsettled at 0.68 eV; (0/−1) at 1.11 eV. That puts (0/−1) 4.27 eV below HSE06's conduction-band bottom. That study's energy at a charge of 0 isn't plain r²SCAN's, whose self-interaction tends to spread a carrier. The trapped hole's energy is taken from its orbital, as calculated in the same structure without that carrier.", "At a charge of −1, it has 3 O at 1.35 to 1.38 Å, where Hf had 7 O at 2.05 to 2.26 Å (of which 4 O are now 3.15 to 3.40 Å away), and lies 1.3 Å off the site. At a charge of 0, with one unpaired electron and 74% of the atoms' spin on one O, it has 3 O at 1.35 to 1.38 Å, where Hf had 7 O at 2.05 to 2.26 Å (of which 4 O are now 3.14 to 3.42 Å away), and lies 1.3 Å off the site.", "The defect's own relaxation in DD-RSH-CAM gained 0.27 eV at +3, 0.35 eV at +2, 0.11 eV at +1, 0.09 eV at 0 and 0.07 eV at −1. With self-interaction taken out, the study in r²SCAN traps a hole 1.11 eV from the valence-band top, at a charge of 0. Methods can differ by half an eV or more on such a carrier, even on one structure.", "At a charge of 0 the defect can capture an electron from the conduction-band bottom, which frees 4.76 eV. The atoms then move, by 2.8 amu^½ Å in mass-weighted distance, and give 1.53 eV to phonons, so the emission peaks at 3.23 eV. Of that relaxation, 0.32 eV is the correction for the cell's size, mostly for the ions' polarisation beyond it. The motion and its forces are only those within the cell. By the forces that set off that motion, the phonons' mean energy is 60 meV, and so the Huang–Rhys factor is 25. That makes the band 0.71 eV wide at half its height in the cold, and 0.79 eV at 300 K. The two states' parabolas cross 1.7 eV up, which is the classical barrier to capture without light. Any error in DD-RSH-CAM's gap passes into these energies. Stiff modes rule the phonons' mean energy, so the Huang–Rhys factor is a lower bound. This hybrid's light, as it's calculated here, wasn't checked against measurement.", "The search didn't go past a charge of +3, at which two O are bonded to each other. Such a state can often take a further hole, so a higher charge may be stable.", "The search can miss holes that are trapped on separate anions, and the hybrid was given a further start for them only where its notes say so, on one choice of atoms. So a state with several holes may lie lower than any here, by some tenths of an eV or more, which would move or add levels on the valence band's side.", "At a charge of +3, some of the holes are in a bond between the host's own O atoms. In DD-RSH-CAM the lowest such bond that we found in the perfect crystal, calculated likewise, has its own level (+2/0) 1.29 eV above the valence-band top. To move two of the defect's holes into one far away would cost 1.22 eV at +3. The perfect crystal wasn't tried with several such bonds, which may attract each other, so a level at which a second one forms may still be the host's."]}, "run_times": ["HSE06 single point, with a search for lower states, in our DFT code, 2 runs (72 atoms): 262 to 983 s each on 8 vCPUs (Intel Xeon).", "HSE06 relaxation, with a search for lower states, in our DFT code, 8 runs (72 atoms): 679 to 4,828 s each on 8 vCPUs (Intel Xeon).", "HSE06 band edges of the host in our DFT code (12 atoms): 26 s on 16 vCPUs (AMD EPYC).", "HSE06 relaxation of the host's own cell in our DFT code (12 atoms): 180 s on 8 vCPUs (Intel Xeon).", "HSE06 band edges of the host in our DFT code (12 atoms): 40 s on 8 vCPUs (AMD EPYC).", "DD-RSH-CAM single point, with a search for lower states, in our DFT code, 2 runs (72 atoms): 335 to 893 s each on 8 vCPUs (AMD EPYC).", "DD-RSH-CAM relaxation, with a search for lower states, in our DFT code, 8 runs (72 atoms): 1,422 to 11,480 s each on 8 vCPUs (AMD EPYC, Intel Xeon).", "DD-RSH-CAM band edges of the host in our DFT code (12 atoms): 32 s on 16 vCPUs (AMD EPYC).", "DD-RSH-CAM relaxation of the host's own cell in our DFT code (12 atoms): 278 s on 8 vCPUs (Intel Xeon).", "DD-RSH-CAM band edges of the host in our DFT code (12 atoms): 132 s on 8 vCPUs (AMD EPYC).", "HSE06 single point of a reference in our DFT code, 2 runs (2 to 12 atoms): 20 to 61 s each on 8 vCPUs (AMD EPYC).", "r²SCAN single point, with a search for lower states, in our DFT code, 4 runs (72 atoms): 54 to 76 s each on 8 vCPUs (AMD EPYC, Intel Xeon).", "r²SCAN single point of a reference in our DFT code, 2 runs (2 to 12 atoms): 4 to 7 s each on 8 vCPUs (AMD EPYC)."]}